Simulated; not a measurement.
{"formula": "TaW7", "space_group": "P4/mmm", "property": "phonon-limited electrical resistivity", "method": {"name": "Harmonic phonons and their coupling to the electrons by linear response in r²SCAN, without spin–orbit coupling, and then the Boltzmann equation, whose result our own script scales to the converged plasma energy", "program": "dft", "known_error": "In our tests it gave 0.35 to 1.6 times the measured resistivities of 37 compounds, and typically 0.85 times."}, "notes": ["Its metals are perfectly ordered here, and a real alloy of them may not be. The resistivity is the ordered model's. Scattering by disorder is left out, and can far outweigh the phonons', so the disordered alloy's may be many times higher.", "The mesh of phonons stands for a supercell 11 Å wide. The electrons' smearing of 0.4 eV, with which the phonons were calculated, can hide a weak charge-density wave. For the sums over the Fermi surface, the phonons and their coupling were interpolated onto a much denser mesh.", "The resistivity that is given without an axis is the inverse of the conductivity's mean over directions, the mean free path is a mean too, and the plasma energy a root mean square.", "Spin–orbit coupling is left out, which may matter with Ta and W.", "In our tests on 20 superconductors, λ in r²SCAN was typically 1.5 times the value inferred from experiment."], "values": {"resistivity_300K_microohm_cm": 5.4, "resistivity_by_axis_300K_microohm_cm": {"a": 5.4, "c": 5.5}, "resistivity_rise_300K_percent_per_K": 0.37, "resistivity_77K_microohm_cm": 0.71, "resistivity_of_8nm_wire_along_best_of_three_axes_300K_microohm_cm": 20, "current_weighted_mean_free_path_300K_nm": 25, "drude_lifetime_300K_fs": 23, "electronic_thermal_conductivity_by_wiedemann_franz_300K_W_per_m_K": 140, "plasma_energy_eV": 6.3, "plasma_energy_by_axis_eV": {"a": 6.3, "c": 6.2}, "root_mean_square_fermi_speed_1e6_m_per_s": 0.89, "states_of_both_spins_at_fermi_level_per_eV_per_atom": 0.31, "electron_phonon_coupling_lambda": 0.18, "transport_electron_phonon_coupling": 0.19, "phonon_energy_below_which_half_of_the_transport_coupling_lies_meV": 21, "phonon_energy_below_which_half_of_the_resistivity_at_77K_lies_meV": 20}, "structure": {"cell": {"a": 4.498, "c": 6.374}, "sites": [["Ta", "1a", 0, 0, 0], ["W", "1b", 0, 0, 0.5], ["W", "1c", 0.5, 0.5, 0], ["W", "1d", 0.5, 0.5, 0.5], ["W", "4i", 0, 0.5, 0.2524]], "relaxed_in": "r²SCAN", "starting_structure": "a calculated one from the Open Quantum Materials Database"}, "ground_state": {"method": "r²SCAN", "program": "dft", "energy_above_hull_meV_per_atom": 2, "magnetic_order": "none"}, "notes_on_the_results": {"notes": ["In μΩ cm, the resistivity is 1207 times the transport coupling, λ_tr, over the square of the plasma energy in eV, times 0.95 for how fully 300 K excites the phonons, and times 0.96 for the rest: the current favours the states that scatter least, and the bands change within kT of the Fermi level. The rise with temperature and the value at 77 K are by Ziman's formula, which at 77 K lay 10 to 80% above the full Boltzmann equation in our tests.", "The wire is a square one along a, the best of three directions at right angles, whose walls scatter every electron diffusely. Wires in other directions may differ: in our two tests on cubic metals, they gave up to 7% more in NiAl, and about twice as much in ReO₃.", "The mean free path isn't scaled to the converged plasma energy, and its convergence with the mesh for the Fermi surface wasn't checked. With an eighth of the points on the mesh for the Fermi surface, the resistivity comes out 3% higher, and changes by up to 3% along single directions, and the wire's differs by 1%. The full mesh's density of states is within 3% of the converged one. The phonons' own mesh wasn't refined. At q = (0, 0, 0.5), q = (0.5, 0, 0.5) and q = (0.5, 0.5, 0.5) in the reciprocal axes of the cell that is given, where a distortion would double the primitive cell, the phonons are merely interpolated, so an instability there could be missed."]}, "run_times": {"this_property": ["r²SCAN single point, 2 runs (8 atoms): 7 s (64 k-points) and 13 s (640 k-points) on 4 vCPUs.", "r²SCAN relaxation (8 atoms, 294 k-points, 4 steps): 10 s on 4 vCPUs (AMD EPYC 9R45).", "r²SCAN DFPT electron–phonon coupling with its ground state, Boltzmann resistivity and Eliashberg equations (8 atoms, 216 k-points, 8-point q-mesh, 4,096-point fine k- and q-mesh): 12 min on 60 vCPUs (AMD EPYC).", "Together these used 12 vCPU-hours."]}}